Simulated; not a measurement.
{"formula": "BaSrIrGe", "space_group": "R3m", "property": "one free layer's structure and bands, and the energy to peel it off the crystal", "method": {"name": "r²SCAN+rVV10", "program": "dft", "known_error": "In our tests its exfoliation energies lay within the wide scatter of measurements for three crystals and 35% under the one measurement for a fourth, and of gapless layers only graphene has been compared, whose work function it put 0.3 eV too low."}, "notes": ["Energies are for each Å² that the layer has in the crystal.", "The layer is polar, so its work functions are for its lower face and then its upper one, by the heights in its structure.", "The layer's values leave out spin–orbit coupling.", "The layer was relaxed with about 14 Å of vacuum between its images, keeping its symmetry, and wasn't tested for distortions or unstable vibrations. Its cell is converged to about 0.3% by its stress, with any steps made between relaxations in fixed cells.", "The space group and the ground state are the bulk crystal's, as are the sizes of the errors in the later notes, though their warnings about the method hold for the layer too."], "caution": "Some of these results are doubtful; see the notes after them.", "structure": {"free_layer": {"layer_group_in_its_standard_setting": "p3m1", "cell": {"a": 4.374, "b": 4.374, "gamma": 120.0}, "columns": ["element", "x", "y", "height_Å"], "atoms": [["Ba", 0.0, 0.0, -2.006], ["Sr", 0.0, 0.0, 2.006], ["Ir", 0.6667, 0.3333, 0.072], ["Ge", 0.3333, 0.6667, 0.102]], "relaxed_in": "r²SCAN+rVV10"}, "bulk_crystal": {"cell": {"a": 4.309, "c": 25.719}, "sites": [["Ba", "3a", 0, 0, 0], ["Sr", "3a", 0, 0, 0.1651], ["Ir", "3a", 0, 0, 0.7514], ["Ge", "3a", 0, 0, 0.4196]], "relaxed_in": "r²SCAN+rVV10", "starting_structure": "a calculated one from the Alexandria database"}}, "values": {"exfoliation_energy_meV_per_Å2": 39.6, "exfoliation_energy_meV_per_atom": 159, "layer_band_gap_eV": 0.0, "layer_states_at_fermi_level_per_eV_per_atom": 1.29, "layer_work_function_eV": [2.71, 2.78], "layer_step_in_vacuum_level_eV": 0.07, "layer_magnetic_order": "none", "layer_thickness_between_outermost_nuclei_Å": 4.01, "layer_strain_when_freed_percent": 1.5, "layer_spacing_in_the_crystal_Å": 8.57, "shortest_contact_between_layers_Å": 4.99}, "ground_state": {"method": "r²SCAN+rVV10", "program": "dft", "energy_above_hull_meV_per_atom": 81, "magnetic_order": "none"}, "notes_on_the_results": {"notes": ["Those differ slightly, which adds to the error of any difference between the runs, and can by itself fail a check.", "The shortest contact between the crystal's layers is Ba–Sr, which may be partly a chemical bond, unlike those in the van der Waals crystals of our tests."]}, "run_times": {"this_property": ["r²SCAN+rVV10 single point, 3 runs (4 atoms, 1,352 k-points): 36 to 42 s each on 4 vCPUs (AMD EPYC), summing to 1.9 min.", "r²SCAN+rVV10 single point (4 atoms, 1,352 k-points): 25 s on 16 vCPUs (AMD EPYC).", "r²SCAN+rVV10 single point, 4 runs (4 atoms, 169 k-points, cell with vacuum): from 22 s to 3.6 min (spin-polarised) on 4 vCPUs (AMD EPYC), summing to 6.4 min.", "r²SCAN+rVV10 relaxation in a fixed cell, 4 runs (4 atoms, 169 k-points, spin-polarised, cell with vacuum): from 65 s to 2.2 min (both of those: 4 steps) on 16 vCPUs (AMD EPYC), summing to 5.9 min.", "r²SCAN+rVV10 single point with band energies (4 atoms, 169 k-points, bands at 111 k-points, cell with vacuum): 16 s on 16 vCPUs (AMD EPYC).", "Together these used 2.3 vCPU-hours."]}}